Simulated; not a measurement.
{"material": "amorphous B₀.₈Hf₀.₂O₁.₃₇N₀.₁₅ on monolayer WSe₂", "family": "amorphous insulators on monolayer channels", "design": {"channel": "WSe2", "host": "B", "guest": "Hf", "share": 0.2, "nitrogen": 0.1}, "what": "one periodic stack of amorphous B₀.₈Hf₀.₂O₁.₃₇N₀.₁₅ and monolayer WSe₂, with two interfaces", "formula": "Hf12W12B48H8N10O85Se24", "method": "A stack is periodic, with one perfect trigonal prismatic sheet of 12 formula units between the two faces of a film of the insulator. The film was melted and quenched alone by the learned potential PET-MAD, with every mass set to 25 u, and four hydrogens on each face, which extra anions balance (two H₂O in an oxide). Restraints kept it within 21 Å, the anions apart, and each hydrogen on an anion near its face. That potential, with D3's dispersion, laid the sheet on the film and set the stack's height. Then r²SCAN+rVV10 relaxed its atoms for up to about eight steps at Γ, and r²SCAN at one other k-point lined up the sheet and the film's middle by the potentials at their atoms. The insulator's edges are medians over 6 cells of the glass alone, which PET-MAD quenched and r²SCAN relaxed. They are from PBE0 with 1/ε∞ of exact exchange, in one snapshot of PET-MAD's zero-point and 300 K vibrations. The sheet is cut from the 2H crystal, as r²SCAN+rVV10 relaxes that. Its edges are the free sheet's in HSE06, each moved as spin–orbit coupling moves r²SCAN's. The code is our DFT code, but for the crystal, the spin–orbit shifts and the glass's ε∞, which are VASP's.", "check_against_measurements": {"summary": "This method failed its check, against 20 barriers for holes by photoemission on MoS₂ and WS₂ of one or more layers. A change of insulator was 1.31 eV off (root mean square), where 0.5 was allowed and predicting no change gives 1.28. The values were 1.0 eV off, and the worst, one each of TiO₂ and ZnO, 2.5 eV. Three changes of channel on silica were 0.95 eV off, against 0.57. Six conduction edges by internal photoemission were from 0.4 eV too low to 1.4 eV too high. These figures are from before hydrogen was tethered to the anions in the melt. The channel's gap, which the barrier for electrons subtracts, is unchecked, as are the density, the permittivity and the bonds.", "properties": {}}, "caveats": ["The barriers rest on the dipoles of the film's faces, which the potential and the assumed amount of hydrogen set, and the standard errors leave that out. The potential feels no long-range field, and nothing keeps a film unpolarised. So a stack's barriers are for the film's middle, between faces whose own can differ by 2 eV. An insulator that is grown on a sheet may meet it quite differently, and its screening of the sheet's gap isn't included.", "A stack has a gap if r²SCAN gives it over 0.3 eV at its one k-point. The others are averaged in, and the mean is unsound if they are the majority.", "By our own rule, a cell is partly crystallised if its cations' strongest Bragg peak is over half a perfect crystal's. Glassy ones have 0.15 to 0.4 of it, and some lie between.", "The hybrid's gaps of these glasses can miss those of real films by about 2 eV either way. Silica's is 9.9 eV against a measured 8.9 (Afanas'ev and Stesmans, 2000).", "The quick quench leaves defects in some films, such as molecules of water, or silicon with under four anions."], "this_stack": {"electron_barrier_ev": 1.829, "hole_barrier_ev": 4.404, "r2scan_gap_at_one_k_point_ev": 2.296}, "mean_of_all_stacks": {"electron_barrier_ev": 2.152, "hole_barrier_ev": 4.079, "percent_with_a_gap": 100.0}, "partly_crystallised": false, "strongest_bragg_peak_of_the_cations": 0.156, "closest_pair_across_without_hydrogen": {"atoms": "Se–O", "angstrom": 3.14}, "hydrogens_on_no_anion": 0, "oxygens_with_two_or_more_hydrogens": 1, "quench_ps": 15.3, "structure_from_learned_potential": {"lattice_angstrom": [[11.424, 0.0, 0.0], [-5.712, 9.894, 0.0], [0.0, 0.0, 27.5]], "sites_fractional": [["W", 0.1827, 0.6814, 0.064], ["Se", 0.8486, 0.3475, 0.0031], ["Se", 0.8485, 0.3478, 0.1241], ["W", 0.3488, 0.0153, 0.0639], ["Se", 0.0164, 0.6807, 0.0037], ["Se", 0.0153, 0.6815, 0.124], ["W", 0.1823, 0.1821, 0.0638], ["Se", 0.8491, 0.8478, 0.0028], ["Se", 0.8497, 0.8477, 0.1233], ["W", 0.349, 0.5149, 0.0636], ["Se", 0.0154, 0.1812, 0.0031], ["Se", 0.015, 0.1808, 0.1241], ["W", 0.515, 0.848, 0.0636], ["Se", 0.182, 0.5147, 0.0032], ["Se", 0.1819, 0.5142, 0.1241], ["W", 0.5155, 0.3483, 0.0638], ["Se", 0.1827, 0.0157, 0.0037], ["Se", 0.1811, 0.0151, 0.1239], ["W", 0.6822, 0.6812, 0.0633], ["Se", 0.3489, 0.3482, 0.0032], ["Se", 0.3487, 0.3487, 0.1241], ["W", 0.8488, 0.0143, 0.0634], ["Se", 0.5154, 0.6814, 0.003], ["Se", 0.5159, 0.6817, 0.1239], ["W", 0.6815, 0.1818, 0.0637], ["Se", 0.3483, 0.8483, 0.0033], ["Se", 0.3488, 0.8487, 0.1241], ["W", 0.8482, 0.5141, 0.0637], ["Se", 0.5153, 0.1816, 0.0033], ["Se", 0.5148, 0.1816, 0.1245], ["W", 0.0156, 0.8481, 0.0633], ["Se", 0.6822, 0.5143, 0.003], ["Se", 0.6821, 0.5152, 0.1241], ["W", 0.0152, 0.3476, 0.0636], ["Se", 0.6819, 0.0149, 0.0032], ["Se", 0.6822, 0.0153, 0.1237], ["O", 0.4974, 0.8481, 0.559], ["O", 0.2758, 0.2077, 0.825], ["B", 0.479, 0.137, 0.3047], ["O", 0.1996, 0.6051, 0.541], ["O", 0.8883, 0.1739, 0.4656], ["O", 0.4189, 0.2794, 0.3964], ["B", 0.1161, 0.6033, 0.6472], ["B", 0.438, 0.6841, 0.706], ["N", 0.4084, 0.1996, 0.2849], ["O", 0.7503, 0.2826, 0.7957], ["B", 0.4538, 0.7162, 0.4275], ["B", 0.1183, 0.7081, 0.7285], ["B", 0.4647, 0.0865, 0.7489], ["N", 0.9233, 0.2633, 0.8393], ["O", 0.0557, 0.1665, 0.8163], ["B", 0.4813, 0.2137, 0.5139], ["B", 0.1246, 0.6515, 0.5626], ["O", 0.8122, 0.4978, 0.5735], ["O", 0.5412, 0.712, 0.3949], ["O", 0.1424, 0.6345, 0.6955], ["O", 0.046, 0.47, 0.6331], ["O", 0.2493, 0.9995, 0.2378], ["N", 0.0805, 0.3158, 0.3123], ["N", 0.5772, 0.0634, 0.7527], ["B", 0.7421, 0.7255, 0.7788], ["Hf", 0.7374, 0.7805, 0.5602], ["Hf", 0.4548, 0.5136, 0.6215], ["N", 0.8531, 0.4277, 0.8647], ["O", 0.0474, 0.7718, 0.7158], ["O", 0.9762, 0.3514, 0.2403], ["O", 0.7021, 0.809, 0.7646], ["B", 0.3432, 0.4908, 0.7601], ["N", 0.5891, 0.8564, 0.3222], ["B", 0.259, 0.0026, 0.5108], ["B", 0.6389, 0.4147, 0.6592], ["B", 0.99, 0.3441, 0.6519], ["O", 0.6475, 0.604, 0.3339], ["O", 0.5122, 0.6123, 0.5571], ["O", 0.0712, 0.8942, 0.9008], ["O", 0.3016, 0.9414, 0.5415], ["O", 0.4371, 0.8284, 0.429], ["Hf", 0.8925, 0.04, 0.4242], ["O", 0.3816, 0.6094, 0.4561], ["B", 0.3136, 0.0309, 0.6761], ["B", 0.2074, 0.3531, 0.3394], ["B", 0.3848, 0.3256, 0.8219], ["O", 0.3615, 0.7159, 0.2884], ["Hf", 0.7382, 0.3033, 0.5812], ["O", 0.8723, 0.6425, 0.3135], ["N", 0.2596, 0.356, 0.5042], ["Hf", 0.2709, 0.8634, 0.2731], ["O", 0.9091, 0.6642, 0.8937], ["O", 0.2114, 0.497, 0.2543], ["O", 0.4157, 0.4404, 0.7889], ["O", 0.0456, 0.0978, 0.637], ["B", 0.8954, 0.7784, 0.4134], ["O", 0.5679, 0.9905, 0.4895], ["B", 0.0128, 0.071, 0.5887], ["B", 0.1477, 0.1376, 0.801], ["O", 0.2726, 0.3838, 0.5899], ["O", 0.7604, 0.7101, 0.2571], ["O", 0.5044, 0.3924, 0.8477], ["O", 0.665, 0.451, 0.3827], ["O", 0.2179, 0.7031, 0.2281], ["Hf", 0.4565, 0.9892, 0.5849], ["O", 0.3454, 0.1402, 0.499], ["B", 0.2298, 0.004, 0.765], ["O", 0.2143, 0.2462, 0.6923], ["B", 0.4983, 0.7551, 0.2891], ["O", 0.2266, 0.9336, 0.8066], ["O", 0.8592, 0.7773, 0.6833], ["O", 0.6698, 0.8564, 0.5078], ["Hf", 0.6829, 0.9637, 0.7345], ["B", 0.2613, 0.6316, 0.2538], ["B", 0.8401, 0.323, 0.834], ["O", 0.8337, 0.6941, 0.5377], ["O", 0.529, 0.1872, 0.5565], ["O", 0.2321, 0.1956, 0.2321], ["O", 0.3487, 0.0541, 0.8968], ["B", 0.9236, 0.7603, 0.7229], ["O", 0.8429, 0.0888, 0.7758], ["O", 0.5412, 0.0618, 0.4106], ["B", 0.7448, 0.6154, 0.2934], ["O", 0.674, 0.6757, 0.628], ["Hf", 0.4915, 0.3713, 0.3281], ["O", 0.7345, 0.5414, 0.6784], ["O", 0.3844, 0.9908, 0.648], ["O", 0.7442, 0.8842, 0.2211], ["Hf", 0.632, 0.053, 0.3409], ["O", 0.9673, 0.1141, 0.361], ["B", 0.1722, 0.7968, 0.8117], ["B", 0.2084, 0.2936, 0.5506], ["O", 0.8138, 0.282, 0.5201], ["O", 0.023, 0.6589, 0.5395], ["B", 0.6148, 0.8308, 0.3695], ["O", 0.2276, 0.0656, 0.6543], ["O", 0.1536, 0.6962, 0.6114], ["O", 0.4143, 0.6226, 0.7523], ["O", 0.1194, 0.74, 0.8558], ["O", 0.1662, 0.7152, 0.7745], ["O", 0.8641, 0.732, 0.7678], ["O", 0.7019, 0.9496, 0.3953], ["O", 0.1368, 0.9335, 0.4887], ["O", 0.2162, 0.4031, 0.7467], ["B", 0.0876, 0.3879, 0.2686], ["O", 0.3299, 0.3905, 0.3176], ["O", 0.6618, 0.093, 0.605], ["B", 0.9516, 0.2006, 0.3306], ["B", 0.6316, 0.1939, 0.7775], ["O", 0.6618, 0.6129, 0.8101], ["O", 0.544, 0.7012, 0.2551], ["O", 0.5841, 0.2229, 0.3386], ["B", 0.5178, 0.9598, 0.443], ["B", 0.0614, 0.9699, 0.4615], ["B", 0.5487, 0.5021, 0.8165], ["B", 0.7549, 0.6639, 0.663], ["B", 0.1559, 0.3185, 0.7075], ["B", 0.8299, 0.2515, 0.4739], ["N", 0.9253, 0.8836, 0.4472], ["N", 0.3287, 0.0293, 0.7285], ["B", 0.9341, 0.1672, 0.8084], ["B", 0.0386, 0.7719, 0.8835], ["O", 0.1138, 0.784, 0.3148], ["O", 0.7826, 0.2927, 0.4349], ["O", 0.2047, 0.3484, 0.3894], ["O", 0.5162, 0.2103, 0.7753], ["O", 0.1376, 0.0496, 0.7655], ["B", 0.989, 0.7368, 0.3354], ["B", 0.7644, 0.1185, 0.6369], ["Hf", 0.6093, 0.2747, 0.4164], ["B", 0.5792, 0.8945, 0.519], ["B", 0.7001, 0.5821, 0.3766], ["O", 0.8227, 0.1749, 0.3208], ["O", 0.5121, 0.3952, 0.65], ["O", 0.0399, 0.3052, 0.6888], ["B", 0.6833, 0.7638, 0.2456], ["O", 0.7652, 0.6748, 0.4111], ["O", 0.6611, 0.4701, 0.2765], ["B", 0.2962, 0.1317, 0.2513], ["O", 0.1082, 0.1024, 0.4464], ["Hf", 0.2735, 0.279, 0.439], ["B", 0.8903, 0.617, 0.5504], ["B", 0.8777, 0.5423, 0.8787], ["O", 0.1021, 0.1626, 0.5548], ["O", 0.992, 0.788, 0.3813], ["O", 0.5128, 0.8161, 0.7021], ["B", 0.1621, 0.1361, 0.6613], ["O", 0.8941, 0.9609, 0.5757], ["Hf", 0.3335, 0.5531, 0.5227], ["N", 0.464, 0.0069, 0.2973], ["O", 0.3883, 0.5952, 0.6674], ["O", 0.8715, 0.2536, 0.6274], ["O", 0.5664, 0.3088, 0.4832], ["O", 0.769, 0.0413, 0.6714], ["O", 0.6727, 0.3218, 0.6487], ["H", 0.9987, 0.4094, 0.2123], ["H", 0.7061, 0.432, 0.2585], ["H", 0.6831, 0.9157, 0.2127], ["H", 0.264, 0.2829, 0.247], ["H", 0.9968, 0.3085, 0.8645], ["H", 0.3585, 0.062, 0.8619], ["H", 0.168, 0.9601, 0.8978], ["H", 0.4036, 0.1443, 0.9093]]}, "structure_after_r2scan": {"lattice_angstrom": [[11.424, 0.0, 0.0], [-5.712, 9.894, 0.0], [0.0, 0.0, 27.5]], "sites_fractional": [["W", 0.2331, 0.7193, 0.0657], ["Se", 0.8994, 0.386, 0.0045], ["Se", 0.8993, 0.3867, 0.1256], ["W", 0.3993, 0.0527, 0.0654], ["Se", 0.0674, 0.7189, 0.0048], ["Se", 0.0659, 0.7202, 0.126], ["W", 0.2327, 0.2201, 0.0653], ["Se", 0.8992, 0.886, 0.0041], ["Se", 0.901, 0.8861, 0.1258], ["W", 0.3995, 0.5524, 0.0651], ["Se", 0.0658, 0.2193, 0.0044], ["Se", 0.066, 0.2192, 0.1262], ["W", 0.5658, 0.8862, 0.0653], ["Se", 0.2326, 0.5528, 0.0046], ["Se", 0.233, 0.552, 0.1259], ["W", 0.5656, 0.3861, 0.0654], ["Se", 0.2331, 0.0537, 0.0047], ["Se", 0.2319, 0.0528, 0.1254], ["W", 0.7335, 0.72, 0.0651], ["Se", 0.3994, 0.386, 0.0044], ["Se", 0.3992, 0.3862, 0.1262], ["W", 0.8997, 0.0523, 0.0652], ["Se", 0.5663, 0.7198, 0.0045], ["Se", 0.566, 0.719, 0.1256], ["W", 0.7324, 0.2195, 0.0652], ["Se", 0.399, 0.8858, 0.0047], ["Se", 0.3994, 0.8863, 0.1264], ["W", 0.8995, 0.5531, 0.0651], ["Se", 0.5657, 0.2195, 0.0045], ["Se", 0.5656, 0.2195, 0.1262], ["W", 0.066, 0.886, 0.0647], ["Se", 0.7321, 0.5524, 0.0046], ["Se", 0.7328, 0.5531, 0.126], ["W", 0.066, 0.3857, 0.0652], ["Se", 0.7327, 0.0528, 0.0046], ["Se", 0.7331, 0.0532, 0.1258], ["O", 0.4892, 0.8424, 0.5596], ["O", 0.248, 0.2138, 0.834], ["B", 0.4761, 0.1288, 0.3029], ["O", 0.1839, 0.5926, 0.5383], ["O", 0.8868, 0.1683, 0.4629], ["O", 0.418, 0.2705, 0.3942], ["B", 0.106, 0.5992, 0.645], ["B", 0.4254, 0.6722, 0.7032], ["N", 0.408, 0.1931, 0.2826], ["O", 0.6876, 0.2369, 0.8175], ["B", 0.4399, 0.7096, 0.424], ["B", 0.1005, 0.7025, 0.7254], ["B", 0.4253, 0.0498, 0.7565], ["N", 0.8941, 0.2507, 0.846], ["O", 0.0236, 0.1529, 0.8205], ["B", 0.474, 0.2003, 0.5119], ["B", 0.1128, 0.6432, 0.5601], ["O", 0.7985, 0.4864, 0.5699], ["O", 0.5292, 0.7048, 0.3929], ["O", 0.1332, 0.6335, 0.6929], ["O", 0.0318, 0.465, 0.6316], ["O", 0.2466, 0.9902, 0.2381], ["N", 0.0773, 0.3035, 0.3104], ["N", 0.5476, 0.0426, 0.7567], ["B", 0.7229, 0.7175, 0.7809], ["Hf", 0.72, 0.7706, 0.5571], ["Hf", 0.4363, 0.5009, 0.6165], ["N", 0.8284, 0.4184, 0.8715], ["O", 0.016, 0.7502, 0.7117], ["O", 0.9716, 0.3564, 0.2433], ["O", 0.6835, 0.8028, 0.7683], ["B", 0.3305, 0.4788, 0.7599], ["N", 0.5888, 0.8516, 0.3204], ["B", 0.249, 0.9915, 0.5111], ["B", 0.6261, 0.4056, 0.6533], ["B", 0.9807, 0.339, 0.6499], ["O", 0.637, 0.5923, 0.3302], ["O", 0.4943, 0.5998, 0.5525], ["O", 0.0817, 0.89, 0.9056], ["O", 0.2893, 0.9339, 0.5445], ["O", 0.4257, 0.8232, 0.4249], ["Hf", 0.8862, 0.0306, 0.422], ["O", 0.3646, 0.6038, 0.4531], ["B", 0.3004, 0.0217, 0.6772], ["B", 0.2031, 0.3394, 0.3373], ["B", 0.3631, 0.3246, 0.8294], ["O", 0.3644, 0.7131, 0.2843], ["Hf", 0.7292, 0.293, 0.5783], ["O", 0.8666, 0.6379, 0.3153], ["N", 0.2494, 0.3414, 0.5003], ["Hf", 0.2654, 0.853, 0.2727], ["O", 0.909, 0.6622, 0.9002], ["O", 0.2112, 0.4896, 0.2554], ["O", 0.3986, 0.4354, 0.7936], ["O", 0.0354, 0.088, 0.634], ["B", 0.8873, 0.7703, 0.4129], ["O", 0.548, 0.9783, 0.4885], ["B", 0.9976, 0.0604, 0.586], ["B", 0.1288, 0.1459, 0.8051], ["O", 0.2526, 0.3745, 0.5853], ["O", 0.7623, 0.7056, 0.2556], ["O", 0.4854, 0.3903, 0.8537], ["O", 0.6655, 0.4497, 0.3821], ["O", 0.2068, 0.6904, 0.2282], ["Hf", 0.4453, 0.9807, 0.5869], ["O", 0.3382, 0.1267, 0.497], ["B", 0.202, 0.0072, 0.7642], ["O", 0.2141, 0.2522, 0.6831], ["B", 0.5013, 0.7542, 0.2854], ["O", 0.1661, 0.9201, 0.8029], ["O", 0.8302, 0.7661, 0.6834], ["O", 0.6531, 0.8465, 0.5047], ["Hf", 0.6636, 0.9551, 0.7363], ["B", 0.2579, 0.6237, 0.2524], ["B", 0.8027, 0.302, 0.8455], ["O", 0.8183, 0.6845, 0.5366], ["O", 0.5198, 0.1746, 0.5553], ["O", 0.2297, 0.1864, 0.2302], ["O", 0.3507, 0.0458, 0.8916], ["B", 0.8971, 0.7457, 0.7217], ["O", 0.8125, 0.0821, 0.7802], ["O", 0.5354, 0.0573, 0.4094], ["B", 0.7424, 0.6087, 0.2909], ["O", 0.6539, 0.6665, 0.6247], ["Hf", 0.4901, 0.3638, 0.3254], ["O", 0.7137, 0.5315, 0.675], ["O", 0.3769, 0.985, 0.6507], ["O", 0.762, 0.8929, 0.2235], ["Hf", 0.6292, 0.0471, 0.34], ["O", 0.9617, 0.1009, 0.3591], ["B", 0.1419, 0.7908, 0.8085], ["B", 0.1929, 0.281, 0.5464], ["O", 0.8062, 0.2697, 0.5183], ["O", 0.01, 0.6517, 0.5385], ["B", 0.6078, 0.824, 0.3679], ["O", 0.2184, 0.0588, 0.6532], ["O", 0.1473, 0.6906, 0.6086], ["O", 0.402, 0.6088, 0.7491], ["O", 0.1024, 0.7311, 0.8527], ["O", 0.1522, 0.718, 0.7709], ["O", 0.8422, 0.721, 0.7673], ["O", 0.6949, 0.9418, 0.3949], ["O", 0.1271, 0.9213, 0.4892], ["O", 0.2059, 0.3849, 0.746], ["B", 0.0846, 0.3829, 0.2686], ["O", 0.3274, 0.3802, 0.3163], ["O", 0.6519, 0.084, 0.6055], ["B", 0.9488, 0.1901, 0.3285], ["B", 0.5804, 0.1453, 0.7942], ["O", 0.6442, 0.6058, 0.8128], ["O", 0.5517, 0.7069, 0.2508], ["O", 0.5837, 0.2174, 0.3368], ["B", 0.5053, 0.9525, 0.4408], ["B", 0.0528, 0.9579, 0.4611], ["B", 0.5314, 0.4965, 0.8211], ["B", 0.732, 0.6541, 0.6606], ["B", 0.1507, 0.3146, 0.7034], ["B", 0.8257, 0.2432, 0.4716], ["N", 0.9162, 0.873, 0.4477], ["N", 0.3031, 0.0157, 0.7298], ["B", 0.9037, 0.1572, 0.8138], ["B", 0.0367, 0.7675, 0.8866], ["O", 0.1099, 0.7746, 0.3162], ["O", 0.7788, 0.2864, 0.4333], ["O", 0.199, 0.3321, 0.3875], ["O", 0.452, 0.1384, 0.7977], ["O", 0.1392, 0.0833, 0.7639], ["B", 0.9858, 0.7284, 0.337], ["B", 0.7536, 0.1134, 0.6379], ["Hf", 0.6067, 0.2709, 0.4135], ["B", 0.5638, 0.8856, 0.5177], ["B", 0.6945, 0.5782, 0.3729], ["O", 0.8201, 0.1661, 0.3194], ["O", 0.5008, 0.3834, 0.6397], ["O", 0.0341, 0.3032, 0.6866], ["B", 0.6921, 0.7675, 0.244], ["O", 0.7547, 0.6769, 0.406], ["O", 0.6629, 0.4641, 0.2739], ["B", 0.2941, 0.1238, 0.2498], ["O", 0.1028, 0.0889, 0.4439], ["Hf", 0.2685, 0.2628, 0.4361], ["B", 0.8767, 0.6079, 0.5482], ["B", 0.8671, 0.5376, 0.8853], ["O", 0.0864, 0.1496, 0.5513], ["O", 0.988, 0.7752, 0.3839], ["O", 0.5007, 0.8049, 0.7002], ["B", 0.1557, 0.1327, 0.6568], ["O", 0.8761, 0.9512, 0.5742], ["Hf", 0.3153, 0.5382, 0.518], ["N", 0.4594, 0.998, 0.2973], ["O", 0.376, 0.5842, 0.6643], ["O", 0.8629, 0.2457, 0.6259], ["O", 0.5601, 0.2963, 0.4818], ["O", 0.7567, 0.0427, 0.6751], ["O", 0.665, 0.315, 0.6457], ["H", 0.9914, 0.4177, 0.2164], ["H", 0.708, 0.429, 0.2541], ["H", 0.7068, 0.9315, 0.215], ["H", 0.2632, 0.2759, 0.2434], ["H", 0.9734, 0.3002, 0.8688], ["H", 0.3853, 0.0862, 0.8598], ["H", 0.1779, 0.9539, 0.8984], ["H", 0.4119, 0.1096, 0.9152]]}, "definitions": "The barrier for holes is the channel's valence edge less the insulator's, and that for electrons is the insulator's conduction edge less the channel's. By our own rule, the glass's valence edge passes over one filled level for every 20 anions, which in oxides usually puts it 0.2 to 0.7 eV under the highest, and with nitrogen can put it further. Its conduction edge passes over up to as many empty levels that are spread over fewer than ten atoms.", "run_times": ["r²SCAN and HSE06 on the channel in our DFT code, 2 runs (3 to 12 atoms): 24 to 45 s each on 16 vCPUs (AMD EPYC, Intel Xeon).", "melt, quench and vibrations of the glass with PET-MAD, 6 runs (126 atoms): 2,631 to 3,437 s each on 4 vCPUs (AMD EPYC).", "r²SCAN relaxation of the glass in our DFT code, 6 runs (126 atoms): 269 to 983 s each on 16 vCPUs (AMD EPYC, Intel Xeon).", "levels of the glass in our DFT code, once with HSE06 and twice with dielectric-dependent PBE0, 6 runs (126 atoms): 377 to 813 s each on 16 vCPUs (AMD EPYC, Intel Xeon).", "melt and quench of the film with PET-MAD, 16 runs (163 atoms): 1,675 to 3,183 s each on 4 vCPUs (AMD EPYC, Intel Xeon).", "relaxation of the sheet on the film with PET-MAD and D3, 16 runs (199 atoms): 659 to 969 s each on 4 vCPUs (AMD EPYC).", "r²SCAN+rVV10 relaxation of the stack in our DFT code, 15 runs (199 atoms): 101 to 188 s each on 16 vCPUs (AMD EPYC).", "r²SCAN+rVV10 relaxation of the stack in our DFT code, with no result as it stopped with an error, 2 runs: 272 to 285 s each on 16 vCPUs (AMD EPYC)."]}